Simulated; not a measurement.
{"material": "amorphous Ti₆₇Nb₂₇Ta₆ oxide", "nominal_atomic_percent": {"Nb": 8.53, "O": 68.4, "Ta": 1.9, "Ti": 21.17}, "how_its_cells_were_made": "The learned potential PET-MAD-S 1.6 cooled 6 melts of about 99 atoms (starting temperature 3200 to 3700 K) at 70 to 81 K/ps, with its pressure corrected to DFT's, to 45% of their starting temperature, and then to 300 K in a few ps. VASP, in r²SCAN+rVV10 without spin, then relaxed each glass's atoms and volume at 0 K. Springs kept the hot anions from pairing. So fast a quench leaves more disorder than a real glass has, and the composition may really crystallise or unmix.", "cell": "Number 2 of 6. One cell's values scatter about the glass's.", "atoms_in_the_cell": {"Nb": 8, "O": 67, "Ta": 2, "Ti": 21}, "structure": {"method": "A learned potential's quench, last relaxed in r²SCAN+rVV10 by our DFT code.", "cubic_cell_side_angstrom": 10.746, "positions_angstrom": {"Nb": [[4.42, 5.29, 4.91], [2.07, 7.24, 9.52], [2.43, 3.98, 9.38], [8.84, 5.76, 7.97], [9.37, 9.71, 3.6], [6.47, 4.14, 10.01], [7.85, 6.29, 2.85], [4.35, 2.23, 3.5]], "O": [[8.32, 9.53, 2.0], [9.04, 1.53, 0.44], [7.94, 4.09, 0.34], [3.12, 8.39, 10.32], [6.86, 5.39, 8.33], [7.27, 8.67, 6.88], [2.19, 7.9, 1.92], [9.43, 1.01, 6.42], [6.99, 2.79, 8.78], [8.16, 7.74, 3.94], [2.94, 5.11, 5.93], [7.06, 9.45, 10.08], [6.35, 5.88, 4.0], [5.37, 0.64, 4.35], [3.75, 6.85, 3.95], [0.14, 4.73, 5.06], [4.28, 4.46, 8.67], [9.63, 6.01, 2.1], [5.33, 6.65, 6.39], [1.49, 4.53, 7.95], [3.18, 6.77, 8.08], [4.76, 10.06, 6.83], [1.13, 0.34, 9.13], [7.29, 6.91, 1.21], [1.07, 10.65, 6.3], [2.65, 9.07, 5.44], [0.88, 2.94, 10.2], [1.18, 5.69, 2.77], [7.89, 10.29, 4.78], [0.98, 2.28, 6.61], [6.22, 2.64, 3.2], [7.34, 0.34, 7.64], [6.32, 0.66, 0.93], [5.16, 8.55, 1.18], [3.21, 2.22, 9.85], [1.05, 8.32, 8.24], [10.67, 8.36, 2.95], [9.61, 2.06, 8.67], [5.72, 4.12, 5.72], [7.94, 6.09, 6.09], [3.86, 4.04, 3.61], [3.26, 0.01, 0.45], [1.26, 7.22, 5.33], [0.81, 0.86, 1.32], [10.45, 6.37, 7.22], [7.53, 2.33, 5.5], [9.9, 9.79, 7.88], [5.29, 3.14, 0.25], [8.68, 7.37, 9.06], [5.54, 6.04, 10.26], [0.42, 2.67, 3.69], [5.59, 8.67, 4.66], [9.58, 9.77, 10.53], [8.62, 3.94, 6.88], [9.56, 4.64, 9.25], [8.56, 4.56, 3.75], [10.26, 3.46, 1.57], [8.66, 1.05, 2.95], [3.46, 9.55, 3.21], [0.08, 0.19, 3.79], [5.47, 8.05, 8.84], [5.1, 0.41, 9.32], [2.31, 5.5, 10.46], [9.94, 9.01, 5.48], [0.35, 7.43, 10.61], [2.91, 1.43, 4.64], [3.81, 1.82, 1.87]], "Ta": [[5.93, 9.92, 8.26], [5.03, 6.2, 8.26]], "Ti": [[8.02, 10.62, 0.59], [7.16, 1.32, 4.06], [10.56, 4.54, 3.22], [4.81, 1.33, 0.19], [0.16, 1.0, 7.67], [9.63, 3.15, 10.48], [6.8, 7.56, 5.48], [0.42, 7.08, 1.77], [8.63, 10.04, 6.55], [0.88, 8.82, 6.39], [1.09, 5.53, 6.26], [8.19, 2.2, 7.47], [6.24, 7.82, 10.72], [1.79, 1.17, 10.53], [10.02, 8.59, 9.37], [7.52, 4.35, 5.35], [1.16, 1.42, 5.02], [10.32, 1.7, 2.29], [3.48, 9.19, 1.38], [4.35, 9.89, 5.0], [2.39, 7.93, 3.88]]}}, "density": {"method": "The volume that VASP's r²SCAN+rVV10 gave after the learned potential's quench.", "known_error": "It was 4% from the measured density (root mean square) in 45 oxide glasses and dense films.", "g_per_cm3": 4.26}, "thermal_conductivity": {"method": "Calculated by the harmonic theory of Allen and Feldman, in r²SCAN+rVV10 without spin, by our plane-wave PAW DFT code. That relaxed the cell's atoms again at its volume, to 0.003 eV/Å, and found its force constants by perturbation theory, at 500 eV and Γ. They were interpolated to 4×4×4 wavevectors, with the long-ranged forces of the Born charges. A mode's diffusivity sums its couplings to the others by the heat flux, and we gave that sum's delta function a Gaussian's standard deviation of 1.2 meV, which is four spacings of the lower half of the modes. The modes have Bose–Einstein statistics, and the structure is frozen at every temperature. Anharmonicity, the long free paths of sound waves, any electrons' heat and a film's interfaces are left out.", "known_error": "It usually reads low, and it failed its check on films. For about 55 bulk oxide glasses at room temperature, it gave a median 0.8 of the measured value, and 0.65 to 1.1 for eight in ten. About a quarter of those were measured as diffusivities, which we multiplied by our own heat capacities. For 19 oxide and nitride films the median was 0.8 too, but that range was 0.5 to 1.6, and it predicted the changes between one laboratory's films no better than assuming none. In–Zn and In–Ga–Zn oxides read 0.45 to 0.75, and no oxide of Hf or Zr could be checked. Other temperatures are nearly unchecked, and the cold values can be much lower still, as Si₃N₄'s was at 100 K.", "cautions": ["Some of these results are doubtful; see the notes after them."], "at_300_k_w_per_m_k": 1.01, "along_x_y_and_z_at_300_k_w_per_m_k": [1.02, 0.985, 1.04], "by_temperature_w_per_m_k": {"100 K": 0.477, "150 K": 0.68, "200 K": 0.828, "250 K": 0.936, "300 K": 1.01, "400 K": 1.11, "500 K": 1.17, "600 K": 1.21}, "notes_on_the_results": {"cautions": ["In this cell, some interpolated modes away from Γ are imaginary, and are left out."]}}, "dielectric_response": {"method": "Perturbation theory in r²SCAN+rVV10 by our DFT code, on a shifted 2×2×2 mesh, with the ions' part from the harmonic modes at Γ. One soft mode can dominate that part in a cell.", "known_error": "These weren't themselves checked against measurements. In 356 oxide cells both constants were a median 2% above those of a method in VASP, whose static constant erred by about 25% against measured oxides. That one was 1.6 to 1.8 times too high for five of nine films with much La or Zr, and only 0.4 to 0.6 of the four highest measured constants, those of Nb₂O₅, SrTa₂O₆, LaLuO₃ and a bismuth borate.", "electronic_dielectric_constant": 5.09, "static_dielectric_constant": 26.3, "mean_born_charges_e": {"Nb": 6.23, "O": -2.62, "Ta": 6.47, "Ti": 5.38}}, "run_times": ["r²SCAN+rVV10 relaxation, perturbation theory with a field and Allen–Feldman sums in our DFT code (98 atoms): 495 s on 16 vCPUs (AMD EPYC)."]}